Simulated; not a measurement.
{"formula": "CsAuCl3", "space_group": "I4/mmm", "property": "lattice thermal conductivity", "of": {"temperature_K": 300}, "method": {"name": "the phonons' Boltzmann equation with three-phonon, four-phonon and isotope scattering, and wave-like tunnelling between branches, on forces from r²SCAN+rVV10", "program": "The DFT code, phono3py 4.13 and FourPhonon 1.3, with our own scripts for the force constants", "known_error": "In our test of r²SCAN near 300 K on 7 crystals with such strongly damped phonons, it was typically a factor of 1.4 from the measured value, and mostly too low."}, "notes": ["The conductivity is a mean over directions, for the perfect lattice as it is at 0 K, whether or not that survives to this temperature.", "The force constants were fitted to the forces in 82 randomly displaced supercells, with Born charges found by perturbation theory with r²SCAN.", "The strongest bonds set the cubic forces' share, which says little of a loosely held atom.", "The carriers' medians are weighted by the heat that each mode carries, and that of the free path needn't be the product of the other two. These medians follow whichever modes still carry the heat, so more scattering can raise them.", "Branches are counted from the lowest at each wavevector.", "The phonons' mesh has 810 wavevectors, and a listed mode's share of the heat is that of all its equivalent wavevectors together. The modes nearest Γ also stand for the longer waves that the mesh misses, so their shares, and those of the lowest frequencies, depend on the mesh. The four-phonon rates are sampled at random, so the lifetime and share of a mode that is scattered mostly that way can be far off.", "Tunnelling between branches is in the conductivity, and is left out of the shares of the heat and of the medians.", "An element's sites are numbered in the order in which the structure lists them.", "Wavevectors q are in the reciprocal axes of the conventional cell.", "The values leave out spin–orbit coupling."], "caution": "Some of these results are doubtful; see the notes after them.", "values": {"conductivity_W_per_m_K": 0.51, "conductivity_by_axis_W_per_m_K": {"a": 0.53, "b": 0.53, "c": 0.48}, "isotopically_pure_conductivity_W_per_m_K": 0.52, "conductivity_in_100_nm_grains_W_per_m_K": 0.47, "conductivity_by_axis_within_one_100_nm_grain_W_per_m_K": {"a": 0.49, "b": 0.49, "c": 0.44}, "frequency_below_which_heat_is_carried_in_100_nm_grains_cm-1": {"50%": 33, "90%": 98}, "percent_of_heat_by_the_lowest_three_branches_in_100_nm_grains": 65, "lattice_thermal_diffusivity_mm2_per_s": 0.38, "isochoric_heat_capacity_MJ_per_m3_K": 1.36, "heat_carriers": {"median_free_path_nm": 4.7, "median_speed_km_per_s": 1.3, "median_lifetime_ps": 3.4, "percent_of_heat_capacity_that_carries_half_the_heat": 2.0}, "frequency_below_which_heat_is_carried_cm-1": {"50%": 31, "90%": 90}, "percent_of_heat_by_frequency_cm-1": {"0 to 50": 76, "50 to 100": 15, "100 to 150": 1, "150 to 200": 0, "200 to 250": 3, "250 to 300": 4, "over 300": 2}, "percent_of_heat_by_branch": {"1": 19, "2": 23, "3": 27, "4": 1, "5": 2, "6": 1, "7 to 30": 28}, "modes_that_carry_the_most_heat": [{"branch": 3, "at": "q = (1/9, 0, 0)", "equivalent_wavevectors": 4, "frequency_cm-1": 14, "speed_km_per_s": 2.7, "lifetime_ps": 19, "percent_of_heat": 4.0}, {"branch": 3, "at": "q = (1/9, 0, 1/5)", "equivalent_wavevectors": 8, "frequency_cm-1": 20, "speed_km_per_s": 2.5, "lifetime_ps": 8.8, "percent_of_heat": 3.3}, {"branch": 3, "at": "q = (2/9, 1/9, 1/5)", "equivalent_wavevectors": 16, "frequency_cm-1": 33, "speed_km_per_s": 2.4, "lifetime_ps": 4.6, "percent_of_heat": 2.2}, {"branch": 3, "at": "q = (0, 0, 1/5)", "equivalent_wavevectors": 2, "frequency_cm-1": 18, "speed_km_per_s": 2.9, "lifetime_ps": 14, "percent_of_heat": 2.2}, {"branch": 2, "at": "q = (1/9, 0, 1/5)", "equivalent_wavevectors": 8, "frequency_cm-1": 14, "speed_km_per_s": 1.8, "lifetime_ps": 12, "percent_of_heat": 2.1}, {"branch": 2, "at": "q = (1/9, 0, 0)", "equivalent_wavevectors": 4, "frequency_cm-1": 7, "speed_km_per_s": 1.4, "lifetime_ps": 37, "percent_of_heat": 2.1}, {"branch": 3, "at": "q = (1/9, 1/9, 1/5)", "equivalent_wavevectors": 8, "frequency_cm-1": 24, "speed_km_per_s": 2.5, "lifetime_ps": 6.9, "percent_of_heat": 2.1}, {"branch": 3, "at": "q = (1/9, 1/9, 0)", "equivalent_wavevectors": 4, "frequency_cm-1": 20, "speed_km_per_s": 2.8, "lifetime_ps": 9.6, "percent_of_heat": 2.0}], "heat_capacity_weighted_anharmonic_linewidth_percent_of_frequency": 7.6, "that_linewidth_without_four_phonon_scattering_percent": 5.1, "cubic_forces_at_classical_thermal_displacements_percent_of_harmonic": 23, "four_phonon_percent_of_heat_carrying_phonons_scattering": 23, "tunnelling_percent_of_conductivity": 22}, "structure": {"cell": {"a": 7.342, "c": 10.799}, "sites": [["Cs", "4d", 0, 0.5, 0.25], ["Au", "2a", 0, 0, 0], ["Au", "2b", 0, 0, 0.5], ["Cl", "4e", 0, 0, 0.2143], ["Cl", "8h", 0.2744, 0.2744, 0]], "relaxed_in": "r²SCAN+rVV10", "starting_structure": "a measured one from the Crystallography Open Database"}, "ground_state": {"method": "r²SCAN+rVV10", "program": "dft", "energy_above_hull_meV_per_atom": 0, "magnetic_order": "none"}, "notes_on_the_results": {"notes": ["The conductivity would be 29% higher without four-phonon scattering, and unchanged in the relaxation-time approximation.", "Our own correction for the longest sound waves, which phono3py's mesh samples poorly, gives 8% of the conductivity.", "The grains' walls are taken to scatter every phonon. The conductivity in grains includes 0.11 W/(m K) of tunnelling, which was calculated again with the walls' scattering added to the modes' widths. The values by axis within one grain include tunnelling.", "Tunnelling isn't calculated again for the mean values without four-phonon scattering and with one isotope of each element, but is held at 0.11 W/(m K).", "By the fitted force constants, the lowest optical mode at Γ is 45 cm⁻¹, with 95% of its kinetic energy on Cs; and the lowest mode of the waves that double the cell, at the zone-boundary point q = (0, 0, 1), is 30 cm⁻¹, moving the atoms mostly perpendicular to c, with 71% of its kinetic energy on Au (41% on Au1 and 30% on Au2) and 27% on Cl (19% on Cl2). Under 40 cm⁻¹ the fit can be off by tens of cm⁻¹, and can hide a weak instability. A mode can be low because its atoms are heavy, so these shares needn't show which atom is held most loosely.", "At 300 K its phonons are strongly damped. Heat then also shifts their frequencies, which is left out, and can change the value by a third or more.", "A separate calculation of its harmonic spectrum, by frozen waves, found no imaginary mode at its own wavevectors.", "The remaining notes are on the crystal's structure and ground state.", "In our tests on compounds of Rh, Ir, Pd, Pt or Au with oxygen or a halogen, so narrow a gap in r²SCAN+rVV10 was typically 45 to 65% narrower than HSE06's, which may itself be too wide."]}, "run_times": {"this_property": ["Drawing of randomly displaced supercells: 1 s on 4 vCPUs (Intel Xeon).", "r²SCAN+rVV10 single point, 86 runs: from 9 s (30 atoms, 9 k-points) to 27 s (50 atoms, 9 k-points) on 16 vCPUs (AMD EPYC), summing to 23 min.", "r²SCAN DFPT permittivity and Born charges with their ground state (10 atoms, 5×5×5 k-mesh, 14×14×14 k-mesh for the density and further k-points of its own for the field's response): 47 s on 16 vCPUs (AMD EPYC).", "phono3py and FourPhonon, phonon Boltzmann transport with three-phonon scattering and randomly sampled four-phonon processes, after a fit of force constants to given forces (10 atoms, 810 three-phonon q-points): 3.6 min on 16 vCPUs (AMD EPYC).", "Together these used 7.2 vCPU-hours."]}}